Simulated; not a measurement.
{"fragment": "Hf(cyclo[C(CH2)CHCHCHCH])(CH3O)(MeCp)(CH3)", "formula": "HfC14H19O", "abbreviations": {"MeCp": "methylcyclopentadienyl, C6H7"}, "face": "HfSi(210)", "about": "Part of a network of reactions for the thermal atomic layer deposition of HfSi on itself. The slab was cut from the crystal at rev-vdW-DF2's lattice (a = 6.878, b = 3.778, c = 5.234 Å), and is 6.0 Å thick, with its lowest 42% of atoms held and Si outermost. In rev-vdW-DF2 it had the lowest surface energy of 39 endings of 9 low-index faces that aren't polar, each in its smallest cell, at chemical potentials midway between those of the film's equilibria with its two neighbouring solids. In rev-vdW-DF2's tests of this slab with Cl, CO and an adatom, a finer k-mesh than the energies' moved an energy of adsorption by up to 0.004 eV (0.2%), a wider cell (where the site was the same) by 0.009 eV (0.5%), and more held layers by 0.07 eV (4.1%), where the percentages are of those energies' mean size.", "method": "Plane-wave PAW DFT. rev-vdW-DF2 made the structures and vibrations, from starts that learned potentials proposed, and r²SCAN+rVV10, optB88-vdW and RPBE are single points on those structures. optB88-vdW is close kin to rev-vdW-DF2, so their agreement shows little, and RPBE has no dispersion, so it binds large fragments too weakly. A star marks what is adsorbed. Each fragment is alone in its cell on a clean face, where a film that grows is crowded and rough. Energies are electronic, with no zero-point energy unless they say so. The slab is Hf48Si48, with its lowest 40 atoms held, in a cell of 2.14 nm² by 25 Å, with a dipole correction. Its k-mesh is 2×2 shifted for structures and 2×2 shifted for energies, which are extrapolated from a Gaussian smearing of 0.2 eV. Each energy had a search for lower electronic states. rev-vdW-DF2's also tested for a magnet, and the other methods have spin only where it found one. Free molecules and solids were relaxed in rev-vdW-DF2 too, in cells and meshes of their own, and each method has one cutoff for them and the slab. Atoms count as bonded within 1.22 times the sum of their covalent radii plus 0.1 Å, and hollows of different stacking aren't told apart. Wavenumbers are with the slab held still, so by the reduced mass the stretch of a bond to one of its atoms is too low, by up to about half where that atom is much the lighter.", "search": "The learned potential PET-MAD relaxed 112 starts, which were made by docking it at random sites. It then tried 96 changes to the lowest. Another learned potential relaxed 144 more starts. DFT relaxed 4 of the proposed structures.", "known_errors": ["Against 9 binding energies of H, O and small molecules on Ru, Rh and Ir, derived from measurements, the mean absolute error was 0.33 eV (29% of the mean size) in rev-vdW-DF2, 0.49 (43%) in r²SCAN+rVV10, 0.33 (29%) in optB88-vdW and 0.29 (25%) in RPBE. In rev-vdW-DF2, all of them were too strong. RPBE's error is mostly that of NH₃ and two alkanes, which it binds too weakly or not at all. In rev-vdW-DF2, 7 differences between them of over 0.2 eV (0.61 on average) were 25% off, and 100% had the right sign. So rev-vdW-DF2 missed our pass mark (0.2 eV and 25%, with differences under 50% off and 85% right in sign). Trends between faces are barely tested. No measured case had a halogen, a precursor or a large ligand, or was on Mo or a compound.", "In all 26 whole reactions that were checked against tabulated enthalpies (of metal halides, carbonyls and RuO₄), all four methods put the way from the gaseous precursor to the film too far uphill, by a mean 1.6 to 1.9 eV a molecule (47% to 57% of the mean size). Their spread doesn't show this error, and how it's shared among the steps is unknown.", "A random 75 early fragments were searched again, about three times as hard and from another seed. In rev-vdW-DF2 that found a state over 0.1 eV lower (3% of a mean formation energy) in 6 of them, by at most 0.8 eV. The larger ones among them had had about 50 to 65 starts on PET-MAD, where later ones have 112."], "first_starts_that_became_something_else_on_PET-MAD": {"Hf(cyclo[C(CH2)CHCHCHCH])(CH3O)(MeCp)* + CH3*": 8, "Hf(cyclo[C(CH2)CHCHCHCH])(CH3O)(CH3)* + (MeCp)*": 2, "Hf(cyclo[C(CH2)CHCHCHCH])(MeCp)(CH3)* + CH3O*": 2, "Hf(cyclo[C(CH2)CCHCHCH])(CH3O)(MeCp)(CH3)* + H*": 1, "others": 1}, "formation_energy_eV": {"reaction": "Hf(solid) + 14 CH4(g) + H2O(g) → Hf(cyclo[C(CH2)CHCHCHCH])(CH3O)(MeCp)(CH3)* + 19.5 H2(g)", "rev-vdW-DF2": 9.63, "r²SCAN+rVV10": 11.07, "optB88-vdW": 9.31, "RPBE": 14.52, "range": "5.21 eV, 47% of their mean size (1.76 eV without RPBE)", "signs": "agree"}, "in_rev-vdW-DF2": {"bonded": "Hf to 3 Hf and 2 Si; C to 1 Hf (×6); H to 1 Hf; O to 1 Hf", "bonds_to_the_slab_Å": {"Hf1–Si(s)": [2.83, 3.19], "Hf1–Hf(s)": [3.31, 3.5, 3.57], "C5–Hf(s)": [2.75], "C6–Hf(s)": [2.58], "C8–Hf(s)": [2.44], "C10–Hf(s)": [2.44], "C12–Hf(s)": [2.57], "C14–Hf(s)": [2.31], "H15–Hf(s)": [2.24], "O35–Hf(s)": [2.11]}, "own_bonds_Å": {"Hf1–C2": 2.36, "C2–C5": 1.49, "C5–C6": 1.43, "C6–C8": 1.43, "C8–C10": 1.42, "C5–C12": 1.43, "C10–C12": 1.43, "Hf1–C14": 2.53, "Hf1–C22": 2.61, "C18–C22": 1.5, "Hf1–C23": 2.58, "C22–C23": 1.42, "Hf1–C25": 2.54, "C23–C25": 1.42, "Hf1–C27": 2.56, "C25–C27": 1.42, "Hf1–C29": 2.56, "C22–C29": 1.43, "C27–C29": 1.42, "Hf1–O35": 2.2, "C31–O35": 1.43}, "bader_charge_e": -0.87, "bader_charges_e": {"Hf1": 1.96, "C2": -0.38, "C5": -0.07, "C6": -0.17, "C8": -0.18, "C10": -0.18, "C12": -0.17, "C14": -0.59, "C18": 0.04, "C22": -0.11, "C23": -0.14, "C25": -0.2, "C27": -0.12, "C29": -0.17, "C31": 0.47, "O35": -1.22}, "work_function_eV": {"clean": 4.4, "with_it": 3.87}, "d_band_centre_of_the_bonded_atoms_when_clean_eV": 1.39, "largest_move_of_a_slab_atom_Å": 0.62, "wavenumbers_cm-1": "54 60 72 74 84 88 100 118 125 140 148 152 174 211 221 231 242 257 263 267 281 283 297 326 335 339 384 413 421 444 501 541 585 595 597 612 630 648 670 762 769 790 802 821 822 841 854 858 900 913 928 966 990 1009 1010 1023 1026 1039 1048 1049 1058 1068 1120 1144 1198 1201 1222 1223 1238 1324 1343 1355 1358 1363 1372 1379 1383 1389 1398 1414 1430 1436 1437 1443 1454 1484 2688 2898 2902 2930 2942 2944 2960 2987 3017 3021 3027 3057 3111 3111 3119 3132 3135 3146 3149", "poses_and_their_eV_above_it_on_the_structures_mesh": [["Hf to 3 Hf and 2 Si; C to 1 Hf (×6); H to 1 Hf; O to 1 Hf", 0.0], ["Hf to 1 Hf and 1 Si; C to 1 Hf (×2); H to 1 Hf (×2); O to 1 Hf", 0.55], ["Hf to 1 Hf and 1 Si; C to 2 Hf; H to 1 Hf (×3); C to 1 Hf; O to 1 Hf", 0.57], ["Hf to 1 Hf and 1 Si; C to 2 Hf; H to 1 Hf (×3); C to 1 Hf; O to 1 Hf", 0.64]], "structure_Å": "Hf1 0.00 0.00 1.91; C2 -1.49 -1.53 2.92; H3 -2.31 -0.82 3.15; H4 -0.99 -1.73 3.88; C5 -2.12 -2.82 2.51; C6 -3.52 -3.04 2.31; H7 -4.27 -2.25 2.29; C8 -3.79 -4.44 2.31; H9 -4.78 -4.89 2.31; C10 -2.54 -5.11 2.43; H11 -2.39 -6.18 2.53; C12 -1.52 -4.12 2.49; H13 -0.46 -4.32 2.63; C14 1.71 -1.86 1.97; H15 1.79 -2.87 1.48; H16 0.96 -2.08 2.76; H17 2.67 -1.68 2.47; C18 1.55 -0.93 5.13; H19 0.65 -1.52 5.38; H20 1.94 -0.53 6.08; H21 2.31 -1.62 4.74; C22 1.26 0.19 4.19; C23 2.12 0.72 3.20; H24 3.09 0.32 2.90; C25 1.53 1.89 2.65; H26 1.99 2.55 1.91; C27 0.31 2.11 3.33; H28 -0.37 2.93 3.13; C29 0.12 1.04 4.24; H30 -0.71 0.91 4.93; C31 -2.71 1.73 2.71; H32 -2.30 1.63 3.72; H33 -3.61 1.09 2.62; H34 -3.01 2.77 2.54; O35 -1.74 1.32 1.73; Si(s) -0.46 -0.12 -0.87; Hf(s) 1.45 1.78 -0.82; Hf(s) 1.91 -1.54 -0.31; Hf(s) -1.82 2.06 -0.24; Si(s) -0.70 -2.37 -0.11; Hf(s) -2.64 -4.19 0.18"}, "notes_on_the_results": {"doubts": ["It has a ring that lies on the slab, and holds its Hf by only one carbon, so it's well on the way to splitting."]}, "run_times": ["a search for a fragment's poses with the learned potential PET-MAD (131 atoms): 2,527 s on 16 vCPUs (Intel Xeon).", "relaxations with a learned potential, and not DFT (131 atoms): 55 s on one shared H100.", "rev-vdW-DF2 relaxation of a slab, 5 runs (96 to 131 atoms): 89 to 3,344 s each on 16 vCPUs (AMD EPYC, Intel Xeon).", "rev-vdW-DF2 single point on a slab, with a search for lower electronic states, 3 runs (96 to 131 atoms): 130 to 382 s each on 16 vCPUs (AMD EPYC, Intel Xeon).", "r²SCAN+rVV10 single point on a slab, with a search for lower electronic states, 2 runs (96 to 131 atoms): 327 to 687 s each on 16 vCPUs (Intel Xeon).", "optB88-vdW single point on a slab, with a search for lower electronic states, 2 runs (96 to 131 atoms): 138 to 332 s each on 16 vCPUs (Intel Xeon).", "RPBE single point on a slab, with a search for lower electronic states, 2 runs (96 to 131 atoms): 66 to 235 s each on 16 vCPUs (AMD EPYC, Intel Xeon).", "rev-vdW-DF2 force constants of an adsorbate by finite differences in the DFT code, 6 runs (131 atoms): 1,775 to 4,841 s each on 16 vCPUs (AMD EPYC, Intel Xeon)."]}